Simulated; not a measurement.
{"formula": "Sc2AuGe2", "space_group": "P4/mbm", "property": "electric field gradients and quadrupole couplings", "method": {"name": "r²SCAN", "program": "dft", "known_error": "These runs use's own PAW data, which differ from the ground state's."}, "notes": ["The gradients are for atoms at rest. Vzz is the tensor's principal value of largest size. A coupling is the size of eQVzz/h, for the isotope's tabulated quadrupole moment Q (Stone, IAEA, INDC(NDS)-0833, 2021).", "Spin–orbit coupling is left out, which can move the gradients at and beside Au. In our tests it moved some heavy elements' by next to nothing, and Bi's in Bi₂Se₃ by over half."], "caution": "Some of these results are doubtful; see the notes after them.", "structure": {"cell": {"a": 6.768, "c": 4.032}, "sites": [["Sc", "4g", 0.173, 0.673, 0], ["Au", "2b", 0, 0, 0.5], ["Ge", "4h", 0.37, 0.87, 0.5]], "relaxed_in": "r²SCAN", "starting_structure": "a calculated one from the Alexandria database"}, "values": {"sites": {"Sc": {"Vzz_1e21_V_per_m2": -2.12, "asymmetry": 0.75, "isotope": "45Sc", "quadrupole_coupling_size_MHz": 11.3, "highest_NQR_line_MHz": 2.27}, "Au": {"Vzz_1e21_V_per_m2": -3.57, "asymmetry": 0.0, "Vzz_axis": "along c", "isotope": "197Au", "quadrupole_coupling_size_MHz": 47.2, "highest_NQR_line_MHz": 23.6}, "Ge": {"Vzz_1e21_V_per_m2": -12.3, "asymmetry": 0.04, "isotope": "73Ge", "quadrupole_coupling_size_MHz": 58.3, "highest_NQR_line_MHz": 9.72}}}, "ground_state": {"method": "r²SCAN", "program": "dft", "energy_above_hull_meV_per_atom": 44, "magnetic_order": "none"}, "notes_on_the_results": {"notes": ["By Löwdin's projections in the DFT code, Au's d orbitals hold 9.57 electrons, and dxy + dx²−y² − (dxz + dyz)/2 − dz² is −0.09, with z along the axis of Vzz. These counts move charge from anions to cations, so they compare only between sites with like neighbours, and to about 0.03 electron. A positive imbalance makes Vzz more positive, but uneven p orbitals, which aren't counted, often outweigh it.", "The gradient at Au is less sure than the known error says. Those of linear gold(I) were 11 to 38% too small, and those of square-planar gold(III) up to 1.9 mm/s off, most of all where the measured one is near zero.", "At Sc and Ge, a coarser mesh of k-points may change the gradient by up to a quarter, or by 0.04 × 10²¹ V/m² where it is small."]}, "run_times": {"this_property": ["r²SCAN single point with electric field gradients (10 atoms, 2,106 k-points): 1.8 min on 4 vCPUs (Intel Xeon).", "r²SCAN single point with electric field gradients on a coarser k-mesh as a check (10 atoms, 980 k-points): 43 s on 4 vCPUs (Intel Xeon).", "r²SCAN single point (10 atoms, 504 k-points): 27 s on 4 vCPUs (AMD EPYC).", "Together these used 12 vCPU-minutes."]}}